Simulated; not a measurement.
{"compound": "Al2(C5H12N2)(Me)4", "formula": "C9H24Al2N2", "g_per_mol": 214.3, "ligands_with_charges_guessed_from_their_bond_lengths": {"C5H12N2": "bound by 2 C and 2 N to 2 metal atoms", "Me": "[CH3-], bound by 1 C"}, "crystal": "The start is a measured structure (at 143 K, Lustig and Mitzel, 2000, doi:10.1039/b003813j; COD 7111004). As it's used here, it's in P2/c and is made of molecules, with 2 C9H24Al2N2 in a primitive cell.", "method": "Plane-wave PAW DFT in VASP 6.6.1, at 520 eV, without spin–orbit coupling. rev-vdW-DF2 relaxed the crystal, with its cell and in its starting symmetry unless a mode at Γ proved clearly unstable, and the free molecule. r²SCAN-D4, r²SCAN+rVV10 and, in all but the dearest crystals, PBE0-D4 are single points on those structures. The compound is taken to stay this crystal and to evaporate whole: melting, other crystal forms, the loss of a ligand and decomposition weren't calculated, so a value doesn't show that it can be sublimed. Each molecule is in a cube that keeps it over 9 Å from its images, with a dipole correction. The crystal's k-mesh is 2×2×2 for its energies, in a primitive cell of 7.3×7.7×11.8 Å. PBE0's exact exchange is cut off at 7 Å in both phases. No larger or smaller molecule was tried in the vapour. Every method shares rev-vdW-DF2's harmonic vibrations. The crystal has no thermal expansion or disorder, which overstates the entropy of sublimation and the pressure. The gas is ideal, with one conformer and any mirror image. Above its melting point the real pressure is the liquid's, which is lower. The vibrations come from finite differences, of 0.015 Å in the gas and 0.015 Å in the crystal, in a cell of 148 atoms at one k-point, with Phonopy and no dipole–dipole correction. Imaginary modes count as real, and none as under 8 cm⁻¹. By our own approximation, each group that can turn has a weak further spring, so that its entropy tends to a free rotor's and doesn't grow without limit.", "known_errors": ["In a check against measurements, rev-vdW-DF2 met our marks for enthalpies and temperatures, but missed our mark for changes between like compounds. They're mostly halides, carbonyls, cyclopentadienyls and β-diketonates, with no amide or alkoxide. Some vibrations, single points and gases' shapes were redone after its first scores.", "On 69 measured crystals the enthalpy's mean error was 13% in rev-vdW-DF2, 13% in r²SCAN-D4, 19% in r²SCAN+rVV10 and 11% in PBE0-D4, with biases of +8%, +3%, +17% and +3%. Part of that is the measurements', as two of one compound differ by 13% on average, in the 39 that have several. In rev-vdW-DF2 the change between 92 like pairs was off by 14 kJ/mol (81% of its mean size), with the right sign in 40 of the 53 changes of 10 kJ/mol or more.", "On 29, the kelvins at which a measured pressure is reached were off by 8%, 12%, 8% and 12%, in that order of methods, and the pressures by a mean 1.0, 1.6, 1.0 and 1.7 powers of ten. For the 16 metal-organics, hypothetical packings included, log10 of the calculated pressure over the measured one averaged +1.2, +1.9, +0.1 and +2.4, and 9 M(acac)3's entropies of sublimation were 12 to 20% too high, which r²SCAN+rVV10's high enthalpies offset.", "Hypothetical packings were off by 24% in 25 enthalpies and 15% in 6 temperatures, in rev-vdW-DF2. The worst temperature, ZrBr4's, was off by -44%.", "A second DFT program, our DFT code, repeated 44 early crystals' static energies on the same structures. It differed by a mean 1.5% in r²SCAN+rVV10, but was always lower in rev-vdW-DF2: by 4 to 7% for compounds with carbon, and by up to 18% for halides.", "In small crystals, 680 eV (six tested) or finer grids (five) moved the static energies by 0.6% at most. Another 3 Å on the least vacuum and the mesh's least repeat (eleven) moved them by up to 0.3%, or 2% in SbI3. A larger cell for the vibrations moved six crystals' entropies by up to 1.6%, and their lowest optical modes by up to 7%, but in 39 whose first cell had forces of over 0.04 eV/Å it moved the entropy by up to 6%, and in 17 of those a low mode by 10 to 58%. ", "For a random 30 early molecules of over 35 atoms, a longer search of the gas's shapes, from another seed, gained at most 0.6 kJ/mol (0.3% of the static energy). "], "spin": {"net_unpaired_electrons": "0", "about": "No other spin of the crystal's own molecule was calculated."}, "sublimation": [{"change": "Al2(C5H12N2)(Me)4, crystal → Al2(C5H12N2)(Me)4, gas", "static_energy_kJ_per_mol": {"rev-vdW-DF2": 108.1, "r²SCAN-D4": 100.1, "r²SCAN+rVV10": 111.9, "PBE0-D4": 95.0, "range": "16.9 kJ/mol, 16% of their mean size"}, "enthalpy_at_298_K_kJ_per_mol": {"rev-vdW-DF2": 103.1, "r²SCAN-D4": 95.1, "r²SCAN+rVV10": 106.9, "PBE0-D4": 90.0, "range": "16.9 kJ/mol, 17% of their mean size"}, "entropy_at_298_K_and_1_bar_J_per_mol_K": 214, "zero_point_change_kJ_per_mol": -3.8}], "vapour_pressure_over_the_crystal": {"°C": [25, 50, 100, 150], "log10_Pa": {"r²SCAN-D4": [0.8, 2.9, 4.4], "r²SCAN+rVV10": [-2.5, -1.1, 1.2, 3.0], "PBE0-D4": [0.4, 1.6, 3.6, 5.0]}, "K_at_which_it_is_133_Pa_(1_Torr)": {"rev-vdW-DF2": 383, "r²SCAN-D4": 353, "r²SCAN+rVV10": 398, "PBE0-D4": 334, "range": "64 K, 17% of their mean size"}}, "parts_of_the_first_static_energy_kJ_per_mol": {"parting_the_rigid_molecules_in_rev-vdW-DF2": 110.0, "their_relaxing_in_the_gas_in_rev-vdW-DF2": -1.9, "the_D4_term_of_r²SCAN-D4": 56.0, "the_D4_term_of_PBE0-D4": 92.1}, "in_rev-vdW-DF2": {"mean_bonds_Å": {"measured": {"Al–C": 1.984, "Al–N": 2.028}, "relaxed_crystal": {"Al–C": 2.004, "Al–N": 2.051}, "gas": {"Al–C": 1.998, "Al–N": 2.072}}, "crystal": {"density_g_per_cm3": 1.094, "short_contacts_between_molecules_Å": {"H···H": 2.26, "C···H": 3.0, "C···C": 3.77, "Al···Al": 4.12}, "lowest_optical_modes_at_Γ_cm-1": "49 53 57 62 63 69 70 71 74 94 100 100", "space_group": "P2/c", "hall_symbol": "-P 2yc", "cell_Å_and_degrees": [7.692, 7.299, 12.729, 90.0, 114.516, 90.0], "fractional_sites": "Al 0.8812 0.1416 0.5940; N 0.8301 0.3073 0.7082; C 0.6529 0.4173 0.6557; C 0.0000 0.4287 0.7500; C 0.7812 0.2750 0.4440; C 0.7714 0.8963 0.5956; C 0.1629 0.1951 0.6904; H 0.6550 0.5004 0.5842; H 0.5301 0.3233 0.6229; H 0.6393 0.5088 0.7210; H 0.9973 0.5165 0.6785; H 0.8410 0.2171 0.3858; H 0.8205 0.4219 0.4548; H 0.6241 0.2670 0.3972; H 0.8383 0.8276 0.6802; H 0.7882 0.8046 0.5313; H 0.6166 0.9048 0.5733; H 0.2189 0.2832 0.6405; H 0.2630 0.0796 0.7240"}, "gas": {"Al2(C5H12N2)(Me)4": {"search": "The learned potential OrbMol-v2 relaxed 16 shaken starts, with any groups turned, and no other isomer tried. DFT relaxed the shape that it has in the crystal's start, and the potential's lowest. They ended within 0.3 kJ/mol.", "ligand_atoms_at_bonding_distance": "Al has 3 C and 1 N (×2)", "dipole_D": 3.91, "symmetry_within_0.3_Å": {"symmetry_number": 2, "is_chiral": true}, "lowest_modes_cm-1": "59 83 87 102 127 139 139 148 149 152 159 162", "structure_Å": "Al 0.990 0.788 -1.413; Al -0.283 -1.504 1.122; N -0.975 0.407 -0.880; N 0.041 0.537 1.265; C -1.968 0.979 -1.814; C -0.047 1.059 2.645; C -1.062 1.074 0.438; C 0.963 2.580 -2.265; C 1.683 -0.710 -2.498; C -1.613 -1.923 2.533; C 1.446 -2.455 1.207; C 1.343 0.893 0.589; C -1.164 -1.074 -0.663; H -2.993 0.799 -1.444; H -1.800 2.058 -1.939; H -1.855 0.485 -2.789; H 0.765 0.617 3.238; H 0.070 2.158 2.649; H -1.011 0.785 3.098; H -0.956 2.168 0.307; H -2.031 0.853 0.926; H 1.995 2.959 -2.378; H 0.420 3.349 -1.687; H 0.529 2.571 -3.280; H 1.701 -1.678 -1.973; H 2.719 -0.500 -2.819; H 1.100 -0.850 -3.426; H -2.011 -2.943 2.384; H -2.492 -1.253 2.541; H -1.184 -1.909 3.550; H 2.140 -2.207 0.389; H 1.282 -3.547 1.168; H 1.975 -2.261 2.157; H 1.589 1.937 0.875; H 2.127 0.246 1.009; H -2.256 -1.263 -0.600; H -0.794 -1.595 -1.559"}}}, "run_times": ["r²SCAN single point on a molecule, to choose its spin, in VASP (37 atoms): 61 s on 16 vCPUs (AMD EPYC).", "rev-vdW-DF2 relaxation of a crystal and its cell in VASP (74 atoms): 121 s on 16 vCPUs (AMD EPYC).", "rev-vdW-DF2 force constants of a crystal by finite differences in VASP (148 atoms): 3,823 s on 16 vCPUs (Intel Xeon).", "phonons and free energies from the force constants, in Phonopy (74 atoms): 3 s on 4 vCPUs (Intel Xeon).", "single points on a crystal, up to r²SCAN+rVV10, in VASP (74 atoms): 129 s on 16 vCPUs (AMD EPYC).", "single points on a crystal, up to PBE0, in VASP (74 atoms): 660 s on 16 vCPUs (AMD EPYC).", "rev-vdW-DF2 single point on a molecule in its crystal's shape, in VASP (37 atoms): 223 s on 16 vCPUs (AMD EPYC).", "a search of a molecule's shapes, with the learned potential OrbMol-v2 (37 atoms): 38 s on 8 vCPUs (Intel Xeon).", "rev-vdW-DF2 relaxation of a molecule in VASP, 2 runs (37 atoms): 244 to 428 s each on 16 vCPUs (AMD EPYC).", "rev-vdW-DF2 force constants of a molecule by finite differences in VASP, 3 runs (37 atoms): 1,211 to 1,659 s each on 16 vCPUs (AMD EPYC).", "single points on a molecule, up to r²SCAN+rVV10, in VASP (37 atoms): 260 s on 16 vCPUs (AMD EPYC).", "single points on a molecule, up to PBE0, in VASP (37 atoms): 238 s on 16 vCPUs (AMD EPYC)."]}